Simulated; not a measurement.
{"material": "GaN with Sr on 25% of the cation sites and Zr on 25% of the cation sites, stress-free", "series": ["GaN with 12 X on cation sites and 12 Zr on cation sites, in a cell of 48 formula units, stress-free: the element X changes", "GaN with 12 Sr on cation sites and 12 X on cation sites, in a cell of 48 formula units, stress-free: the element X changes", "GaN with n Sr on cation sites and n Zr on cation sites, in a cell of 48 formula units, stress-free: the number n changes"], "method": "Plane-wave PAW DFT in our DFT code, with static nuclei, in a neutral periodic cell of 48 formula units, Ga24Sr12Zr12N48. Structures were searched with the learned potential PET-MAD, which also proposed the steps, and relaxed on r²SCAN+rVV10's forces at the k-point (¼, ¼, ¼). Values in r²SCAN, PBEsol and LDA are each relaxed again in that functional, on its own lattice, and HSE06's are single points on the r²SCAN+rVV10 structures. Energies, gaps and charges are taken on four k-points that include Γ, after a search for lower electronic states, which also tries spin in the main method, and in the others if the gap is narrow. A gap is between the last filled and the first empty level there, a defect's included. The smooth cutoff is centred at 570 eV, or 510 eV in HSE06. The cell's size and c/a are free, and it keeps its hexagonal or cubic shape. The cations are in one fixed quasi-random arrangement. VASP 6.6.1 repeated the r²SCAN+rVV10 points at (¼, ¼, ¼) and 600 eV. Coordinations are Hoppe's effective ones, with their weighted bond lengths. The layered structure is the wurtzite's own cell, relaxed with each column's mean buckling held at zero, so it needn't be a minimum. Rock salt and zinc blende have a quasi-random arrangement of their own. Two cells' levels are lined up by the mean electrostatic potential at their N atoms. There is no vibrational, surface or interface energy.", "known_errors": ["The checks against measurements give mean differences, for r²SCAN+rVV10 unless another method is named. Our marks were set beforehand. A value's is in brackets, and changes between compositions or stresses have to be within 50% of their size, with 80% going the right way.", "The lattice constant a, against AlScN and GaScN films: 0.8% off on 13 values (mark 1%); the changes are 31% off; 9 of 9 go the right way. This met our marks.", "The ratio c/a, against AlScN, AlBN, GaScN and ZnMgO films: 0.9% off on 20 values (mark 1.5%); the changes are 33% off; 12 of 12 go the right way. This met our marks.", "The HSE06 gap, against AlScN, AlBN, AlYN and ZnMgO films: 12% off on 13 values (mark 10%); the changes are 39% off; 7 of 8 go the right way. This missed our marks.", "The dopant's share past which rock salt is lower than wurtzite, against where it first appears in films: 33% off on 4 values (mark 25%). This missed our marks. It's 49% against 35 to 40% in AlScN, 37% against 58% in ZnMgO, and 19% against 30% in AlCrN.", "Other dopants weren't checked, nor the effects of vacancies or strain.", "VASP's r²SCAN+rVV10 differs by 1% on 7 energies (of 339 meV per formula unit on average).", "In undoped crystals, on 33 energies (of 350 meV per formula unit on average), the differences from the RPA are 3% for r²SCAN+rVV10, 5% for r²SCAN, 9% for PBEsol, 6% for LDA and 4% for HSE06.", "A doped cell's stress-free phases are searched twice, the second time harder. So a lower form may remain.", "Another quasi-random arrangement of the dopants changed 36 energies between phases by 5% on average, and 27 meV per formula unit at most."], "changes": {"from": "GaN, stress-free", "the wurtzite phase's gap, in eV": {"r²SCAN+rVV10": -0.81, "r²SCAN": -0.79, "PBEsol": -0.7, "LDA": -0.85, "HSE06": -0.98, "methods_agree_on_the_sign": "yes"}, "the wurtzite phase's last filled and first empty levels, in eV": {"HSE06": [0.18, -0.81]}}, "phases": {"wurtzite": {"search": "PET-MAD relaxed 51 starts, of which 51 kept this phase, and r²SCAN+rVV10 refined 5.", "r²SCAN+rVV10": {"a_A": 3.504, "c_A": 5.367, "c_over_a": 1.532, "mean_u": 0.3946, "least_and_most_buckling_of_a_column_A": [0.09, 0.87], "volume_per_cation_site_A3": 28.54, "by_element": {"Ga": {"coordination": 3.8, "bond_A": 1.968, "bader_charge_e": 1.6}, "Sr": {"coordination": 4.2, "bond_A": 2.501, "bader_charge_e": 1.45}, "Zr": {"coordination": 3.8, "bond_A": 2.08, "bader_charge_e": 2.24}, "N": {"coordination": 3.1, "bond_A": 2.011, "bader_charge_e": -1.72}}}, "r²SCAN": {"a_A": 3.512, "c_A": 5.397}, "PBEsol": {"a_A": 3.497, "c_A": 5.376}, "LDA": {"a_A": 3.466, "c_A": 5.316}, "gap_eV": {"r²SCAN+rVV10": 1.56, "r²SCAN": 1.57, "PBEsol": 1.19, "LDA": 1.28, "HSE06": 2.28}}, "layered hexagonal (held flat)": {"not_found": "In r²SCAN+rVV10 it distorted past our own limit of 0.40 Å rms. It ended 0.45 Å rms from that lattice's sites. That end lies at +192.9 meV per formula unit from the wurtzite phase."}, "rock salt": {"search": "PET-MAD relaxed 27 starts, of which 0 kept this phase, and r²SCAN+rVV10 refined 2.", "not_found": "In r²SCAN+rVV10 it distorted past our own limit of 0.40 Å rms. It ended 0.49 Å rms from that lattice's sites. That end lies at +156.3 meV per formula unit from the wurtzite phase."}, "zinc blende": {"search": "PET-MAD relaxed 27 starts, of which 0 kept this phase, and r²SCAN+rVV10 refined 2.", "not_found": "In r²SCAN+rVV10 it distorted past our own limit of 0.40 Å rms. It ended 0.44 Å rms from that lattice's sites. That end lies at +114.1 meV per formula unit from the wurtzite phase."}}, "r²SCAN+rVV10_structure_of_the_wurtzite_phase": {"cell_A": [[10.513, 0.0, 0.0], [0.0, 12.139, 0.0], [0.0, 0.0, 10.735]], "fractional_positions": {"Ga": "0.0108 0.9960 0.9942; 0.1607 0.2346 0.9996; 0.0107 0.0236 0.4970; 0.1391 0.2655 0.5105; 0.9801 0.1802 0.7503; 0.1383 0.4104 0.7488; 0.9826 0.6491 0.2641; 0.9811 0.4956 0.5145; 0.9945 0.6546 0.7407; 0.3369 0.1856 0.2614; 0.4984 0.4243 0.2698; 0.4802 0.2722 0.4953; 0.5369 0.9180 0.2717; 0.5318 0.9089 0.7551; 0.8149 0.2545 0.9778; 0.6917 0.9969 0.5012; 0.8385 0.2451 0.5080; 0.6655 0.1673 0.7294; 0.8264 0.4134 0.7438; 0.6672 0.4935 0.9996; 0.8423 0.8988 0.2699; 0.6775 0.4930 0.5103; 0.8373 0.7362 0.5110; 0.6844 0.6546 0.7510", "Sr": "0.9590 0.1478 0.2211; 0.1557 0.3871 0.2460; 0.1858 0.9632 0.2362; 0.1485 0.9194 0.7502; 0.3757 0.0093 0.9851; 0.3704 0.0202 0.5045; 0.3187 0.1682 0.7353; 0.5103 0.4041 0.7445; 0.3155 0.4894 0.9912; 0.3196 0.6881 0.7584; 0.7260 0.0125 0.9939; 0.8428 0.7629 0.9861", "Zr": "0.9812 0.4951 0.9840; 0.1527 0.7561 0.0349; 0.1442 0.7567 0.4777; 0.5103 0.2630 0.0178; 0.5213 0.7443 0.0115; 0.3368 0.6678 0.2507; 0.3110 0.4960 0.5061; 0.5181 0.7463 0.5105; 0.6337 0.1448 0.2639; 0.8097 0.4046 0.2464; 0.6764 0.6608 0.2627; 0.8486 0.9202 0.7063", "N": "0.9655 0.9564 0.1608; 0.1788 0.1905 0.1731; 0.9965 0.1817 0.4424; 0.1373 0.4270 0.4656; 0.9822 0.0401 0.6680; 0.1207 0.2654 0.6890; 0.9872 0.1640 0.9437; 0.1196 0.3893 0.9470; 0.9594 0.5020 0.1803; 0.1488 0.7233 0.2323; 0.9766 0.6473 0.4450; 0.1520 0.9253 0.4630; 0.9836 0.4953 0.7019; 0.1227 0.7359 0.6591; 0.0352 0.6544 0.9244; 0.1714 0.9161 0.9886; 0.4318 0.0454 0.2392; 0.4890 0.2727 0.2216; 0.3112 0.2263 0.4402; 0.5100 0.4290 0.4580; 0.3684 0.9646 0.7329; 0.5178 0.2215 0.6507; 0.3395 0.2199 0.9499; 0.5191 0.4183 0.9700; 0.3469 0.5068 0.2379; 0.5173 0.7582 0.2153; 0.3335 0.6733 0.4585; 0.5525 0.9003 0.4513; 0.2960 0.4871 0.6952; 0.5423 0.7469 0.6954; 0.3316 0.6947 0.0156; 0.5598 0.8855 0.9353; 0.6937 0.9837 0.2238; 0.7675 0.2534 0.1606; 0.6993 0.1515 0.4392; 0.8272 0.4081 0.4440; 0.6762 0.0048 0.6882; 0.8225 0.2574 0.6899; 0.6592 0.1902 0.9102; 0.8155 0.4113 0.9321; 0.6553 0.4989 0.1972; 0.8364 0.7397 0.2209; 0.6797 0.6537 0.4538; 0.8490 0.9046 0.4620; 0.6951 0.5082 0.6839; 0.8380 0.7344 0.6959; 0.6610 0.6404 0.9372; 0.8998 0.9264 0.8802"}}, "run_times": ["one phase's search with PET-MAD, and its r²SCAN+rVV10 relaxations in our DFT code, 6 runs (96 atoms): 265 to 648 s each on 8 vCPUs (AMD EPYC, Intel Xeon).", "one route's r²SCAN+rVV10 relaxations and elastic bands in our DFT code, with starts and steps from PET-MAD (96 atoms): 2,098 s on 8 vCPUs (AMD EPYC).", "r²SCAN+rVV10 single points in our DFT code, with a search for lower electronic states and Bader charges (96 atoms): 1,226 s on 8 vCPUs (AMD EPYC 9755).", "the phases, bands and saddle relaxed again in r²SCAN, in our DFT code, with steps from PET-MAD (96 atoms): 186 s on 8 vCPUs (AMD EPYC).", "r²SCAN single points in our DFT code, with a search for lower electronic states (96 atoms): 128 s on 8 vCPUs (AMD EPYC).", "the phases, bands and saddle relaxed again in PBEsol, in our DFT code, with steps from PET-MAD (96 atoms): 1,183 s on 8 vCPUs (Intel Xeon).", "PBEsol single points in our DFT code, with a search for lower electronic states (96 atoms): 117 s on 8 vCPUs (Intel Xeon).", "the phases, bands and saddle relaxed again in LDA, in our DFT code, with steps from PET-MAD (96 atoms): 540 s on 8 vCPUs (AMD EPYC).", "LDA single points in our DFT code, with a search for lower electronic states (96 atoms): 44 s on 8 vCPUs (AMD EPYC).", "HSE06 single points in our DFT code, with a search for lower electronic states (96 atoms): 29 s on one H100."]}